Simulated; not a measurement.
{"formula": "Ba3Zn3Al", "space_group": "C2/m", "property": "Bader charges", "method": {"name": "r²SCAN, with Bader's analysis of the density", "program": "our DFT code", "known_error": "In our tests on over 100 crystals, our DFT code's and VASP's mean charges of an element differed by 0.01 e in the median, and by about 0.3 e at most, in perchlorates, where our DFT code's match a calculation with all the electrons."}, "notes": ["Sites are numbered by element in the order of the structure's list, and are given only where an element's atoms differ by 0.05 e or more.", "A Bader charge is not an oxidation state: in a salt it's usually smaller, and in an alloy it also counts how the atoms share the space.", "Our own script averages the atoms' charges, and gives any maximum of the density on a bond between two like atoms of a non-metal or metalloid to those atoms.", "Electrons between the atoms, as in an electride, count as an atom's unless the density has a maximum there."], "values": {"mean_charges_e": {"Ba": 1.05, "Zn": -1.0, "Al": -0.14}, "charges_of_unlike_sites_e": {"Ba1": 1.1, "Ba2": 1.0, "Ba3": 1.04, "Zn1": -0.93, "Zn2": -0.99, "Zn3": -1.07}, "mean_basin_volumes_Å3": {"Ba": 33.6, "Zn": 33.3, "Al": 24.6}}, "structure": {"cell": {"a": 12.361, "b": 4.761, "c": 16.354, "beta": 110.57}, "sites": [["Ba", "4i", 0.0338, 0, 0.3949], ["Ba", "4i", 0.0991, 0, 0.9214], ["Ba", "4i", 0.2714, 0, 0.238], ["Zn", "4i", 0.3275, 0, 0.4582], ["Zn", "4i", 0.4064, 0, 0.9191], ["Zn", "4i", 0.4242, 0, 0.7615], ["Al", "4i", 0.2584, 0, 0.6052]], "relaxed_in": "r²SCAN", "starting_structure": "a guess, made by putting other elements into a known structure and scaling its cell"}, "ground_state": {"method": "r²SCAN", "program": "our DFT code", "energy_above_hull_meV_per_atom": 42, "magnetic_order": "none"}, "notes_on_the_results": {"notes": ["The remaining notes are on the crystal's structure and ground state.", "Another structure of this formula, one from Alexandria in space group Cmcm, lies 19 meV per atom below the crystal."]}, "run_times": {"this_property": ["Our DFT code, r²SCAN single point with Bader charges (14 atoms, 225 k-points): 25 s on 16 vCPUs (AMD EPYC)."]}}